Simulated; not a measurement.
{"material": "monolayer PtTe₂ on Au(111)", "family": "contacts to monolayer semiconductors", "design": {"channel": "1T-PtTe2", "contact": "Au", "face": null}, "system": "monolayer PtTe₂ on Au(111)", "channel": "PtTe₂", "contact": "Au", "contact_structure": "fcc", "contact_face": "(111)", "method": "One unstrained sheet on a slab of the contact, relaxed in r²SCAN+rVV10 by our DFT code, with 0.1 eV of Gaussian smearing, from a structure that the learned potential PET-MAD had chosen and relaxed. The Fermi level and the electrostatic potential are from r²SCAN+rVV10 single points in our DFT code. The work of separation is from r²SCAN+rVV10 single points on the whole and its two parts, in our DFT code. The free sheet's HSE06 band edges, from our DFT code, with corrections for spin–orbit coupling and the k-mesh from r²SCAN+rVV10 in VASP 6.6.1 (our patched build), are placed by the electrostatic potential at the sheet's innermost atoms. The values are the cells' weighted mean. The sheet can shift the work function even of this contact's underside, so that is taken from a single point on each bare slab, with the contact's atoms left in place, in r²SCAN+rVV10 in our DFT code. The change in the vacuum level is counted from that bare underside too, so it includes any change that the sheet makes by moving the contact's top atoms.", "check_against_measurements": {"summary": "Against published spectra of 18 monolayers on clean conductors (such as those of Bruix et al.), hole barriers were 0.20 eV off (root mean square, and 0.64 at worst), and the change from one channel to another 0.13 eV off, while three monolayer transistors' electron barriers (Xing et al. and Liu et al.) were 0.16 to 0.63 eV under the calculated ones. The change from one contact to another is much less sure: in those spectra it was 0.23 eV off, no better than predicting no change (0.20), and in devices, mostly of thicker flakes that were calculated as one sheet, it was 0.34 eV off against 0.42, a gain that rests on one laboratory's series, with only 5 of 14 large calculated changes measured at half their size or more. One more measured contact gave no result, as its relaxation didn't settle. A later comparison, with one spectrum each of MoSSe, WSSe, PtTe₂, phosphorene, arsenene and PbI₂ (such as that of Sakano et al.), was worse: their hole barriers were 0.38 eV off (0.73 for phosphorene), and a change of channel 0.41 eV, against 0.73 for predicting none. Beyond those, only the dichalcogenides of Mo and W, PtSe₂, InSe and GaSe were compared. The other properties, the metallic compounds and most of the other contacts weren't.", "properties": {"electron barrier": {"bar": "missed, with an error of 0.23 eV in a change of contact in spectra, against 0.20 for predicting no change, though it met the bar in devices and, over all the spectra, for a change of channel", "least_change_taken_as_resolved": "0.45 eV"}, "hole barrier": {"bar": "missed, with an error of 0.23 eV in a change of contact in spectra, against 0.20 for predicting no change, though it met the bar in devices and, over all the spectra, for a change of channel", "least_change_taken_as_resolved": "0.45 eV"}}, "failed": {"a barrier's change between two contacts, against spectra": "an error in a change of 0.23 eV, against a bar of 0.40 and 0.20 for predicting no change, though it beat that against devices"}}, "limits": "This is an ideal, clean and static contact to an undoped sheet, unlike a metal that is evaporated straight onto one. The free sheet's edges are moved rigidly, which leaves out the contact's screening of the gap and the mixing of their states. Barriers read from transistors can be far lower. Only pure Fe, Co and Ni have spin, and no charge density wave is looked for, though a contact's free top layer can relax into one. A thin slab's work function and the change in its vacuum level swing with its thickness, and the sheet can settle differently on each slab. Here the two slabs' changes are 0.10 eV apart (1.9% of the work function).", "caution": "Some of these results are doubtful; see the notes after them.", "definitions": "The electron barrier is the sheet's conduction edge less the Fermi level, and the hole barrier the Fermi level less its valence edge. The spacing is between the two facing planes of atoms. The work of separation parts the two without letting either relax.", "free_sheet": {"structure": "1T", "lattice_A": [3.959, 3.959], "ionisation_energy_eV": 4.578, "electron_affinity_eV": 3.926}, "values": {"electron_barrier_eV": null, "hole_barrier_eV": null, "work_function_of_slab_underside_eV": 5.27, "vacuum_level_change_on_adding_sheet_eV": -0.733, "rigid_work_of_separation_J_per_m2": 0.965, "spacing_between_outer_planes_A": 2.666}, "cells": [{"contact_thickness": "4 planes", "contact_strains": [0.002, 0.002], "area_A2": 95.0, "weight": 0.5, "values": {"electron_barrier_eV": null, "hole_barrier_eV": null, "work_function_of_slab_underside_eV": 5.282, "vacuum_level_change_on_adding_sheet_eV": -0.783, "rigid_work_of_separation_J_per_m2": 0.946, "spacing_between_outer_planes_A": 2.664}, "largest_force_eV_per_A": 0.01, "structure_from_learned_potential": {"cell_A": [[-1.979, 10.285, 0.0], [-7.917, -6.856, 0.0], [0.0, 0.0, 26.897]], "symbols": ["Te", "Pt", "Te", "Te", "Pt", "Te", "Te", "Pt", "Te", "Te", "Pt", "Te", "Te", "Pt", "Te", "Te", "Pt", "Te", "Te", "Pt", "Te", "Au", "Au", "Au", "Au", "Au", "Au", "Au", "Au", "Au", "Au", "Au", "Au", "Au", "Au", "Au", "Au", "Au", "Au", "Au", "Au", "Au", "Au", "Au", "Au", "Au", "Au", "Au", "Au", "Au", "Au", "Au", "Au", "Au", "Au", "Au", "Au", "Au", "Au", "Au", "Au", "Au", "Au", "Au", "Au", "Au", "Au", "Au", "Au", "Au", "Au", "Au", "Au"], "positions_A": [[-14.797, -1.316, 19.879], [-14.813, 0.932, 18.389], [-12.824, -0.226, 16.969], [-16.782, 2.056, 19.847], [-16.791, 4.366, 18.468], [-14.838, 3.248, 16.979], [-12.836, 2.088, 19.824], [-12.838, 4.385, 18.396], [-10.814, 3.241, 17.0], [-14.788, 5.509, 19.876], [-14.8, 7.803, 18.449], [-12.849, 6.659, 16.95], [-8.887, 2.074, 19.897], [-8.874, 4.375, 18.476], [-6.899, 3.225, 17.08], [-10.878, 5.527, 19.852], [-10.852, 7.797, 18.406], [-8.864, 6.625, 16.974], [-12.812, 8.95, 19.845], [-12.817, 11.229, 18.41], [-10.833, 10.108, 16.985], [-0.002, -0.012, 14.312], [-1.214, 2.637, 14.299], [-2.878, 0.257, 14.268], [-4.559, -2.095, 14.264], [-6.238, -4.474, 14.308], [-2.43, 5.281, 14.295], [-4.097, 2.906, 14.307], [-5.758, 0.532, 14.307], [-7.448, -1.842, 14.296], [-3.66, 7.909, 14.276], [-5.328, 5.555, 14.306], [-6.991, 3.171, 14.32], [-8.668, 0.785, 14.309], [-8.526, 2.461, 11.874], [-7.765, -5.186, 11.874], [-1.522, -0.703, 11.874], [-5.177, 7.208, 11.874], [-6.851, 4.835, 11.874], [-1.066, 4.307, 11.874], [-2.741, 1.934, 11.874], [-4.415, -0.44, 11.874], [-6.09, -2.813, 11.874], [-2.284, 6.944, 11.874], [-3.959, 4.571, 11.874], [-5.633, 2.198, 11.874], [-7.308, -0.176, 11.874], [-7.156, 1.494, 9.457], [-8.374, 4.132, 9.457], [-2.132, 8.615, 9.457], [-3.806, 6.241, 9.457], [-5.481, 3.868, 9.457], [-7.613, -3.516, 9.457], [-1.37, 0.967, 9.457], [-3.045, -1.406, 9.457], [-4.72, -3.78, 9.457], [-8.831, -0.879, 9.457], [-2.588, 3.604, 9.457], [-4.263, 1.231, 9.457], [-5.938, -1.143, 9.457], [-5.786, 0.527, 7.0], [-7.004, 3.164, 7.0], [-8.678, 0.791, 7.0], [-2.436, 5.274, 7.0], [-4.111, 2.901, 7.0], [-6.242, -4.483, 7.0], [-1.979, 10.285, 7.0], [-3.654, 7.911, 7.0], [-5.329, 5.538, 7.0], [-7.46, -1.846, 7.0], [-1.218, 2.637, 7.0], [-2.893, 0.264, 7.0], [-4.568, -2.11, 7.0]]}, "structure_after_dft": {"cell_A": [[-1.979, 10.285, 0.0], [-7.917, -6.856, 0.0], [0.0, 0.0, 26.897]], "symbols": ["Te", "Pt", "Te", "Te", "Pt", "Te", "Te", "Pt", "Te", "Te", "Pt", "Te", "Te", "Pt", "Te", "Te", "Pt", "Te", "Te", "Pt", "Te", "Au", "Au", "Au", "Au", "Au", "Au", "Au", "Au", "Au", "Au", "Au", "Au", "Au", "Au", "Au", "Au", "Au", "Au", "Au", "Au", "Au", "Au", "Au", "Au", "Au", "Au", "Au", "Au", "Au", "Au", "Au", "Au", "Au", "Au", "Au", "Au", "Au", "Au", "Au", "Au", "Au", "Au", "Au", "Au", "Au", "Au", "Au", "Au", "Au", "Au", "Au", "Au"], "positions_A": [[-14.8, -1.317, 19.753], [-14.815, 0.932, 18.285], [-12.829, -0.226, 16.884], [-16.781, 2.05, 19.728], [-16.791, 4.358, 18.363], [-14.837, 3.242, 16.894], [-12.839, 2.083, 19.702], [-12.836, 4.379, 18.291], [-10.821, 3.234, 16.921], [-14.787, 5.502, 19.751], [-14.8, 7.8, 18.344], [-12.85, 6.656, 16.871], [-8.893, 2.067, 19.772], [-8.881, 4.372, 18.372], [-6.902, 3.222, 17.009], [-10.884, 5.522, 19.732], [-10.854, 7.792, 18.306], [-8.868, 6.624, 16.9], [-12.814, 8.947, 19.727], [-12.822, 11.22, 18.307], [-10.836, 10.102, 16.91], [-0.0, -0.01, 14.267], [-1.212, 2.63, 14.24], [-2.876, 0.242, 14.222], [-4.569, -2.09, 14.215], [-6.234, -4.472, 14.262], [-2.449, 5.27, 14.235], [-4.111, 2.881, 14.257], [-5.778, 0.533, 14.263], [-7.458, -1.832, 14.239], [-3.68, 7.899, 14.233], [-5.347, 5.536, 14.261], [-7.006, 3.162, 14.276], [-8.695, 0.796, 14.263], [-8.526, 2.461, 11.866], [-7.765, -5.186, 11.866], [-1.522, -0.703, 11.866], [-5.177, 7.208, 11.866], [-6.851, 4.835, 11.866], [-1.066, 4.307, 11.866], [-2.741, 1.934, 11.866], [-4.415, -0.44, 11.866], [-6.09, -2.813, 11.866], [-2.284, 6.944, 11.866], [-3.959, 4.571, 11.866], [-5.633, 2.198, 11.866], [-7.308, -0.176, 11.866], [-7.156, 1.494, 9.517], [-8.374, 4.132, 9.517], [-2.132, 8.615, 9.517], [-3.806, 6.241, 9.517], [-5.481, 3.868, 9.517], [-7.613, -3.516, 9.517], [-1.37, 0.967, 9.517], [-3.045, -1.406, 9.517], [-4.72, -3.78, 9.517], [-8.831, -0.879, 9.517], [-2.588, 3.604, 9.517], [-4.263, 1.231, 9.517], [-5.938, -1.143, 9.517], [-5.786, 0.527, 7.132], [-7.004, 3.164, 7.132], [-8.678, 0.791, 7.132], [-2.436, 5.274, 7.132], [-4.111, 2.901, 7.132], [-6.242, -4.483, 7.132], [-1.979, 10.285, 7.132], [-3.654, 7.911, 7.132], [-5.329, 5.538, 7.132], [-7.46, -1.846, 7.132], [-1.218, 2.637, 7.132], [-2.893, 0.264, 7.132], [-4.568, -2.11, 7.132]]}}, {"contact_thickness": "5 planes", "contact_strains": [0.002, 0.002], "area_A2": 95.0, "weight": 0.5, "values": {"electron_barrier_eV": null, "hole_barrier_eV": null, "work_function_of_slab_underside_eV": 5.258, "vacuum_level_change_on_adding_sheet_eV": -0.683, "rigid_work_of_separation_J_per_m2": 0.983, "spacing_between_outer_planes_A": 2.669}, "largest_force_eV_per_A": 0.011, "structure_from_learned_potential": {"cell_A": [[-1.979, 10.285, 0.0], [-7.917, -6.856, 0.0], [0.0, 0.0, 29.316]], "symbols": ["Te", "Pt", "Te", "Te", "Pt", "Te", "Te", "Pt", "Te", "Te", "Pt", "Te", "Te", "Pt", "Te", "Te", "Pt", "Te", "Te", "Pt", "Te", "Au", "Au", "Au", "Au", "Au", "Au", "Au", "Au", "Au", "Au", "Au", "Au", "Au", "Au", "Au", "Au", "Au", "Au", "Au", "Au", "Au", "Au", "Au", "Au", "Au", "Au", "Au", "Au", "Au", "Au", "Au", "Au", "Au", "Au", "Au", "Au", "Au", "Au", "Au", "Au", "Au", "Au", "Au", "Au", "Au", "Au", "Au", "Au", "Au", "Au", "Au", "Au", "Au", "Au", "Au", "Au", "Au", "Au", "Au", "Au", "Au", "Au", "Au", "Au", "Au"], "positions_A": [[-14.804, -1.319, 22.296], [-14.82, 0.926, 20.801], [-12.83, -0.232, 19.383], [-16.789, 2.047, 22.26], [-16.798, 4.361, 20.888], [-14.849, 3.243, 19.393], [-12.844, 2.084, 22.234], [-12.847, 4.381, 20.807], [-10.82, 3.238, 19.415], [-14.794, 5.504, 22.293], [-14.807, 7.799, 20.867], [-12.859, 6.656, 19.365], [-8.896, 2.068, 22.316], [-8.882, 4.369, 20.896], [-6.907, 3.22, 19.501], [-10.889, 5.523, 22.265], [-10.86, 7.791, 20.817], [-8.871, 6.616, 19.389], [-12.816, 8.947, 22.258], [-12.824, 11.225, 20.824], [-10.838, 10.105, 19.4], [-0.002, -0.014, 16.725], [-1.214, 2.636, 16.71], [-2.877, 0.256, 16.68], [-4.559, -2.096, 16.676], [-6.239, -4.475, 16.721], [-2.429, 5.281, 16.706], [-4.097, 2.907, 16.718], [-5.757, 0.532, 16.72], [-7.448, -1.843, 16.706], [-3.66, 7.908, 16.688], [-5.33, 5.554, 16.718], [-6.991, 3.17, 16.738], [-8.668, 0.784, 16.722], [-8.526, 2.461, 14.283], [-7.765, -5.186, 14.283], [-1.522, -0.703, 14.283], [-5.177, 7.208, 14.283], [-6.851, 4.835, 14.283], [-1.066, 4.307, 14.283], [-2.741, 1.934, 14.283], [-4.415, -0.44, 14.283], [-6.09, -2.813, 14.283], [-2.284, 6.944, 14.283], [-3.959, 4.571, 14.283], [-5.633, 2.198, 14.283], [-7.308, -0.176, 14.283], [-7.156, 1.494, 11.874], [-8.374, 4.132, 11.874], [-2.132, 8.615, 11.874], [-3.806, 6.241, 11.874], [-5.481, 3.868, 11.874], [-7.613, -3.516, 11.874], [-1.37, 0.967, 11.874], [-3.045, -1.406, 11.874], [-4.72, -3.78, 11.874], [-8.831, -0.879, 11.874], [-2.588, 3.604, 11.874], [-4.263, 1.231, 11.874], [-5.938, -1.143, 11.874], [-5.786, 0.527, 9.458], [-7.004, 3.164, 9.458], [-8.678, 0.791, 9.458], [-2.436, 5.274, 9.458], [-4.111, 2.901, 9.458], [-6.242, -4.483, 9.458], [-1.979, 10.285, 9.458], [-3.654, 7.911, 9.458], [-5.329, 5.538, 9.458], [-7.46, -1.846, 9.458], [-1.218, 2.637, 9.458], [-2.893, 0.264, 9.458], [-4.568, -2.11, 9.458], [-4.415, -0.44, 7.0], [-5.633, 2.198, 7.0], [-7.308, -0.176, 7.0], [-1.066, 4.307, 7.0], [-2.741, 1.934, 7.0], [-6.851, 4.835, 7.0], [-8.526, 2.461, 7.0], [-2.284, 6.944, 7.0], [-3.959, 4.571, 7.0], [-6.09, -2.813, 7.0], [-7.765, -5.186, 7.0], [-1.522, -0.703, 7.0], [-5.177, 7.208, 7.0]]}, "structure_after_dft": {"cell_A": [[-1.979, 10.285, 0.0], [-7.917, -6.856, 0.0], [0.0, 0.0, 29.316]], "symbols": ["Te", "Pt", "Te", "Te", "Pt", "Te", "Te", "Pt", "Te", "Te", "Pt", "Te", "Te", "Pt", "Te", "Te", "Pt", "Te", "Te", "Pt", "Te", "Au", "Au", "Au", "Au", "Au", "Au", "Au", "Au", "Au", "Au", "Au", "Au", "Au", "Au", "Au", "Au", "Au", "Au", "Au", "Au", "Au", "Au", "Au", "Au", "Au", "Au", "Au", "Au", "Au", "Au", "Au", "Au", "Au", "Au", "Au", "Au", "Au", "Au", "Au", "Au", "Au", "Au", "Au", "Au", "Au", "Au", "Au", "Au", "Au", "Au", "Au", "Au", "Au", "Au", "Au", "Au", "Au", "Au", "Au", "Au", "Au", "Au", "Au", "Au", "Au"], "positions_A": [[-14.807, -1.318, 22.144], [-14.822, 0.927, 20.672], [-12.837, -0.23, 19.27], [-16.788, 2.044, 22.118], [-16.797, 4.353, 20.752], [-14.844, 3.239, 19.279], [-12.846, 2.079, 22.091], [-12.844, 4.375, 20.677], [-10.828, 3.23, 19.305], [-14.791, 5.497, 22.142], [-14.806, 7.798, 20.735], [-12.86, 6.652, 19.26], [-8.902, 2.061, 22.16], [-8.888, 4.367, 20.76], [-6.907, 3.218, 19.399], [-10.893, 5.518, 22.121], [-10.861, 7.788, 20.693], [-8.873, 6.618, 19.286], [-12.819, 8.945, 22.117], [-12.828, 11.217, 20.692], [-10.841, 10.099, 19.295], [0.001, -0.004, 16.651], [-1.214, 2.635, 16.616], [-2.877, 0.248, 16.601], [-4.569, -2.092, 16.594], [-6.233, -4.476, 16.647], [-2.442, 5.271, 16.61], [-4.113, 2.885, 16.641], [-5.782, 0.531, 16.646], [-7.461, -1.838, 16.616], [-3.674, 7.901, 16.612], [-5.34, 5.534, 16.644], [-7.006, 3.163, 16.666], [-8.691, 0.798, 16.648], [-8.526, 2.461, 14.253], [-7.765, -5.186, 14.253], [-1.522, -0.703, 14.253], [-5.177, 7.208, 14.253], [-6.851, 4.835, 14.253], [-1.066, 4.307, 14.253], [-2.741, 1.934, 14.253], [-4.415, -0.44, 14.253], [-6.09, -2.813, 14.253], [-2.284, 6.944, 14.253], [-3.959, 4.571, 14.253], [-5.633, 2.198, 14.253], [-7.308, -0.176, 14.253], [-7.156, 1.494, 11.9], [-8.374, 4.132, 11.9], [-2.132, 8.615, 11.9], [-3.806, 6.241, 11.9], [-5.481, 3.868, 11.9], [-7.613, -3.516, 11.9], [-1.37, 0.967, 11.9], [-3.045, -1.406, 11.9], [-4.72, -3.78, 11.9], [-8.831, -0.879, 11.9], [-2.588, 3.604, 11.9], [-4.263, 1.231, 11.9], [-5.938, -1.143, 11.9], [-5.786, 0.527, 9.551], [-7.004, 3.164, 9.551], [-8.678, 0.791, 9.551], [-2.436, 5.274, 9.551], [-4.111, 2.901, 9.551], [-6.242, -4.483, 9.551], [-1.979, 10.285, 9.551], [-3.654, 7.911, 9.551], [-5.329, 5.538, 9.551], [-7.46, -1.846, 9.551], [-1.218, 2.637, 9.551], [-2.893, 0.264, 9.551], [-4.568, -2.11, 9.551], [-4.415, -0.44, 7.171], [-5.633, 2.198, 7.171], [-7.308, -0.176, 7.171], [-1.066, 4.307, 7.171], [-2.741, 1.934, 7.171], [-6.851, 4.835, 7.171], [-8.526, 2.461, 7.171], [-2.284, 6.944, 7.171], [-3.959, 4.571, 7.171], [-6.09, -2.813, 7.171], [-7.765, -5.186, 7.171], [-1.522, -0.703, 7.171], [-5.177, 7.208, 7.171]]}}], "notes_on_the_results": {"why_null": "Values of electron_barrier_eV and hole_barrier_eV that aren't known to be sound are left out.", "notes": ["some of the sheet's atoms lie about a bond's length from the contact's, so mixed states may lie in its gap"]}, "run_times": ["starting structure from the learned potential PET-MAD, 2 runs (73 to 86 atoms): 26 to 28 s each on 16 vCPUs (Intel Xeon).", "r²SCAN+rVV10 relaxation in our DFT code, 2 runs (73 to 86 atoms): 407 to 685 s each on 16 vCPUs (AMD EPYC).", "r²SCAN+rVV10 single point in our DFT code, 2 runs (73 to 86 atoms): 117 to 448 s each on 60 vCPUs (AMD EPYC, Intel Xeon).", "r²SCAN+rVV10 single points on the whole and its two parts in our DFT code, 2 runs (73 to 86 atoms): 152 to 230 s each on 16 vCPUs (AMD EPYC).", "single point in r²SCAN+rVV10, in our DFT code, 2 runs (52 to 65 atoms): 67 to 82 s each on 16 vCPUs (AMD EPYC)."]}